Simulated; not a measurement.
{"formula": "Ba6SbP3", "space_group": "P2_1/m", "property": "lattice thermal conductivity", "of": {"temperature_K": 600}, "method": {"name": "the phonons' Boltzmann equation with three-phonon, four-phonon and isotope scattering, and wave-like tunnelling between branches, on forces from r²SCAN+rVV10", "program": "The DFT code, phono3py 4.13 and FourPhonon 1.3, with our own scripts for the force constants", "known_error": "In our test of r²SCAN near 300 K on 7 crystals with such strongly damped phonons, it was typically a factor of 1.4 from the measured value, and mostly too low."}, "notes": ["The crystal is taken as perfectly ordered, and any mixing of its elements on one kind of site, as in a solid solution, would usually lower the conductivity, and greatly if their masses differ widely.", "The conductivity is a mean over directions, for the perfect lattice as it is at 0 K, whether or not that survives to this temperature.", "The force constants were fitted to the forces in 70 randomly displaced supercells, with Born charges found by perturbation theory with r²SCAN.", "The strongest bonds set the cubic forces' share, which says little of a loosely held atom.", "The carriers' medians are weighted by the heat that each mode carries, and that of the free path needn't be the product of the other two. These medians follow whichever modes still carry the heat, so more scattering can raise them.", "Branches are counted from the lowest at each wavevector.", "The phonons' mesh has 325 wavevectors, and a listed mode's share of the heat is that of all its equivalent wavevectors together. The modes nearest Γ also stand for the longer waves that the mesh misses, so their shares, and those of the lowest frequencies, depend on the mesh.", "Tunnelling between branches is in the conductivity, and is left out of the shares of the heat and of the medians.", "An element's sites are numbered in the order in which the structure lists them.", "Wavevectors q are in the reciprocal axes of the conventional cell.", "The values leave out spin–orbit coupling.", "The remaining notes are on the crystal's structure and ground state.", "Without spin–orbit coupling, a narrow gap in r²SCAN+rVV10 of a compound of Sb, Te, Hg or Tl can be too wide as well as too narrow."], "caution": "Some of these results are doubtful; see the notes after them.", "structure": {"cell": {"a": 12.9, "b": 4.836, "c": 13.345, "beta": 107.23}, "sites": [["Ba", "2e", 0.0307, 0.25, 0.398], ["Ba", "2e", 0.103, 0.25, 0.9432], ["Ba", "2e", 0.3789, 0.25, 0.5447], ["Ba", "2e", 0.58, 0.25, 0.9104], ["Ba", "2e", 0.6998, 0.25, 0.242], ["Ba", "2e", 0.7778, 0.25, 0.7271], ["Sb", "2e", 0.4408, 0.25, 0.3008], ["P", "2e", 0.0466, 0.25, 0.1693], ["P", "2e", 0.3376, 0.25, 0.912], ["P", "2e", 0.816, 0.25, 0.4945]], "relaxed_in": "r²SCAN+rVV10", "starting_structure": "a calculated one from the Alexandria database"}, "values": {"conductivity_W_per_m_K": 0.64, "conductivity_by_axis_W_per_m_K": {"a": 0.49, "b": 0.82, "c": 0.62}, "isotopically_pure_conductivity_W_per_m_K": 0.64, "conductivity_in_100_nm_grains_W_per_m_K": 0.57, "conductivity_by_axis_within_one_100_nm_grain_W_per_m_K": {"a": 0.43, "b": 0.74, "c": 0.54}, "frequency_below_which_heat_is_carried_in_100_nm_grains_cm-1": {"50%": 35, "90%": 79}, "percent_of_heat_by_the_lowest_three_branches_in_100_nm_grains": 49, "lattice_thermal_diffusivity_mm2_per_s": 0.62, "isochoric_heat_capacity_MJ_per_m3_K": 1.03, "heat_carriers": {"median_free_path_nm": 7.8, "median_speed_km_per_s": 1.5, "median_lifetime_ps": 5.4, "percent_of_heat_capacity_that_carries_half_the_heat": 1.3}, "frequency_below_which_heat_is_carried_cm-1": {"50%": 27, "90%": 75}, "percent_of_heat_by_frequency_cm-1": {"0 to 10": 8, "10 to 20": 28, "20 to 30": 17, "30 to 40": 10, "40 to 50": 9, "50 to 60": 9, "60 to 70": 6, "70 to 80": 4, "80 to 90": 3, "90 to 100": 1, "over 100": 4}, "percent_of_heat_by_branch": {"1": 18, "2": 19, "3": 20, "4": 4, "5": 4, "6": 3, "7 to 60": 32}, "modes_that_carry_the_most_heat": [{"branch": 3, "at": "q = (0, 0, 1/5)", "equivalent_wavevectors": 2, "frequency_cm-1": 18, "speed_km_per_s": 3.4, "lifetime_ps": 22, "percent_of_heat": 3.3}, {"branch": 3, "at": "q = (0, 1/13, 0)", "equivalent_wavevectors": 2, "frequency_cm-1": 18, "speed_km_per_s": 3.3, "lifetime_ps": 19, "percent_of_heat": 3.0}, {"branch": 1, "at": "q = (0, 0, 1/5)", "equivalent_wavevectors": 2, "frequency_cm-1": 8, "speed_km_per_s": 1.6, "lifetime_ps": 69, "percent_of_heat": 2.5}, {"branch": 3, "at": "q = (0, 1/13, 1/5)", "equivalent_wavevectors": 4, "frequency_cm-1": 25, "speed_km_per_s": 3.2, "lifetime_ps": 8.8, "percent_of_heat": 2.1}, {"branch": 3, "at": "q = (1/5, 1/13, −1/5)", "equivalent_wavevectors": 4, "frequency_cm-1": 27, "speed_km_per_s": 3.1, "lifetime_ps": 8.6, "percent_of_heat": 1.9}, {"branch": 2, "at": "q = (0, 1/13, 1/5)", "equivalent_wavevectors": 4, "frequency_cm-1": 13, "speed_km_per_s": 1.8, "lifetime_ps": 25, "percent_of_heat": 1.9}, {"branch": 3, "at": "q = (1/5, 0, 0)", "equivalent_wavevectors": 2, "frequency_cm-1": 17, "speed_km_per_s": 2.9, "lifetime_ps": 14, "percent_of_heat": 1.7}, {"branch": 3, "at": "q = (1/5, 0, −1/5)", "equivalent_wavevectors": 2, "frequency_cm-1": 20, "speed_km_per_s": 3.0, "lifetime_ps": 13, "percent_of_heat": 1.7}], "heat_capacity_weighted_anharmonic_linewidth_percent_of_frequency": 6.3, "cubic_forces_at_classical_thermal_displacements_percent_of_harmonic": 29, "four_phonon_percent_of_heat_carrying_phonons_scattering": 10, "tunnelling_percent_of_conductivity": 33}, "ground_state": {"method": "r²SCAN+rVV10", "program": "dft", "energy_above_hull_meV_per_atom": 17, "magnetic_order": "none"}, "notes_on_the_results": {"notes": ["The conductivity would be 8% higher without four-phonon scattering, and 1% lower in the relaxation-time approximation.", "Our own correction for the longest sound waves, which phono3py's mesh samples poorly, gives 9% of the conductivity.", "The grains' walls are taken to scatter every phonon. The conductivity in grains includes 0.21 W/(m K) of tunnelling, which was calculated again with the walls' scattering added to the modes' widths. The values by axis within one grain include tunnelling.", "Tunnelling isn't calculated again for the mean values without four-phonon scattering and with one isotope of each element, but is held at 0.21 W/(m K).", "By the fitted force constants, the lowest optical mode at Γ is 30 cm⁻¹, moving the atoms mostly along b, with 89% of its kinetic energy on Ba (31% on Ba1 and 29% on Ba4) and 11% on P; and the lowest mode of the waves that double the cell, at q = (1/2, 0, 0), is 16 cm⁻¹, moving the atoms mostly along c, with 73% of its kinetic energy on Ba (22% on Ba3 and 20% on Ba5) and 21% on Sb. Under 40 cm⁻¹ the fit can be off by tens of cm⁻¹, and can hide a weak instability. A mode can be low because its atoms are heavy, so these shares needn't show which atom is held most loosely.", "At 600 K its phonons are strongly damped. Heat then also shifts their frequencies, which is left out, and can change the value by a third or more.", "A separate calculation of its harmonic spectrum, by frozen waves, found no imaginary mode at its own wavevectors."]}, "run_times": {"this_property": ["Drawing of randomly displaced supercells: 2 s on 4 vCPUs (AMD EPYC).", "r²SCAN+rVV10 single point, 74 runs: from 10 s (100 atoms, 1 k-point) to 3.0 min (100 atoms, 2×2×2 k-mesh) on 16 vCPUs, summing to 42 min.", "r²SCAN DFPT permittivity and Born charges with their ground state (20 atoms, 48 k-points, 180-point k-mesh for the density and further k-points of its own for the field's response): 6.1 min on 16 vCPUs (AMD EPYC).", "phono3py and FourPhonon, phonon Boltzmann transport with three-phonon scattering and randomly sampled four-phonon processes, after a fit of force constants to given forces (20 atoms, 325 three-phonon q-points): 6.2 min on 16 vCPUs (Intel Xeon).", "Together these used 14 vCPU-hours."]}}